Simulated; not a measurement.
{"formula": "LiTaO3", "space_group": "R3c", "property": "point defect", "of": {"defect": "Hf on Li's site"}, "method": {"name": "r²SCAN supercell at one k-point, searched from several starting structures in PBEsol, relaxed in VASP, given its energies by single points in our DFT code, corrected for its size, and set against HSE06's band edges, with VASP's changes of energy in a larger supercell of 190 atoms", "program": "VASP 6.6.1 for the supercells' structures, with our DFT code for their energies, our DFT code for the band edges and the permittivity, and pydefect 0.10.1 for the correction", "known_error": "Twenty-nine levels of Ti to Cu, nearly all in tetrahedral semiconductors, were 0.2 eV from measured ones on average, but both in gaps of over 3.5 eV were 0.8 too high; formation energies were 0.5 eV off for Schottky and Frenkel pairs, nearly all in halides, and a like calculation of neutral oxygen vacancies was 0.8 eV off; those tests had no larger supercell and no 4d or 5d guest. All those tests but the oxygen vacancies' had VASP's energies for the supercells, and not our DFT code's. The cells weren't relaxed again in our DFT code, which would usually change the energies only slightly."}, "notes": ["Charges from +3 to +1 were calculated, in a supercell of 80 atoms whose images lie 10.3 Å apart. There, at one mean-value k-point, away from Γ, VASP relaxed twelve defect structures with PBEsol, and then, with r²SCAN, the best at each charge that the defect held. A relaxation stops, often at its first step in the second functional, once it is predicted to gain under 4 meV more in the first or 8 meV in the second, and that gain is counted. One that runs out of steps may have up to 50 meV left. The size correction (after Kumagai and Oba) uses a static permittivity of 33 to 39 by axis.", "Where Hf has a partly filled d or f shell, its levels are less sure, since r²SCAN misplaces such a shell.", "Each charge's spin was chosen at a k-point that splits degenerate levels, and in PBEsol unless another came close there, so a higher one may be the true one. Only the nearest neighbours are listed, so longer bonds may be left out. In such a compound of Ta, HSE06's gap may be too wide as well as too narrow, and the levels' depths err with it. The edges' error also passes into the formation energies of charged states, and of those with a shallow or localised carrier.", "Spin–orbit coupling is left out, though it is strong in the 5d shell of Hf, so any level or spin that involves that shell is less sure.", "The remaining notes are on the crystal's structure and ground state.", "In a wide-gap oxide of Ti, V, Nb, Ta, Mo or W, the gap in r²SCAN is typically 0 to 15% below the measured edge of absorption, by our tests.", "With spin–orbit coupling a gap in r²SCAN is usually too narrow, so it needn't be nearer the real one than the gap without."], "caution": "Some of these results are doubtful; see the notes after them.", "values": {"host_band_gap_eV": 5.38, "stable_charges": [3, 2, 1], "further_charges_may_be_stable": true, "transition_levels": [{"charges": "+3/+2", "above_valence_band_eV": 4.88, "below_conduction_band_eV": 0.5}, {"charges": "+2/+1", "above_valence_band_eV": null, "below_conduction_band_eV": null}], "formation_energy_with_fermi_level_at_valence_band_top_eV": {"+3": -11.73, "+2": -6.85, "+1": null}, "formation_energy_with_fermi_level_in_mid_gap_eV": -3.66, "growth_for_these_energies": {"favours_the_defect": "most", "chemical_potentials_from_elements_at_0_K_eV": {"Hf": -2.63, "Li": -1.5}, "in_equilibrium_with": ["solid HfO₂ from the Materials Project", "solid LiTa₄O₈ (structure by analogy)", "solid LiTaO₂ (structure by analogy)"]}, "unpaired_electrons": {"+3": 0, "+2": 1}}, "structure": {"cell": {"a": 5.136, "c": 13.8}, "sites": [["Li", "6a", 0, 0, 0], ["Ta", "6a", 0, 0, 0.2168], ["O", "18b", 0.0471, 0.3437, 0.2856]], "relaxed_in": "r²SCAN", "starting_structure": "a measured one from the Crystallography Open Database"}, "ground_state": {"method": "r²SCAN", "program": "our DFT code", "energy_above_hull_meV_per_atom": 0, "magnetic_order": "none"}, "notes_on_the_results": {"notes": ["Aligned by the mean electrostatic potential, HSE06's valence-band top lies 0.73 eV below r²SCAN's, and its conduction-band bottom 0.31 eV above r²SCAN's, whose gap is 4.35 eV with the supercell's settings. These values leave out spin–orbit coupling, which narrows the ground state's gap by 0.13 eV. Unless it is said below, a deep level stays put while those edges move, so its depth changes by that edge's shift.", "The formation energies and levels are from single points in our DFT code with r²SCAN, at the same k-point, on the structures that VASP relaxed: the perfect cell's and the defect's at a charge of +3, and also as the trapped electron distorts it. The elements' energies are our DFT code's too, as the chemical potentials are. The structures, the spins, the orbitals that decide which states count, the band masses, the changes in the larger supercell and the relaxation that follows a capture are VASP's. So are r²SCAN's own gap and band edges above, and the energy by which the perfect crystal traps a carrier, which therefore compares only roughly with the energies here.", "With r²SCAN, VASP also relaxed the states that are stable or nearly so in a larger supercell, of 190 atoms whose images lie 13.7 Å apart, and corrected them likewise. That changed their energies by +0.11 eV at +3 and +0.04 eV at +2 with the electron trapped. The results include those changes, while the structures, the relaxation that follows a capture and any other state's energy are the first cell's. Counting from the valence-band top, the first cell alone gave (+3/+2) at 4.96 eV; (+2/+1) not settled; (+1/0) not settled. A still larger cell might move the formation energy by up to as much again, either way.", "At the level (+3/+2) the electron is localised on a single Ta (one with 6 O neighbours), though it is at the point of spreading. Its energy is taken from the orbital that it fills, in the distorted cell with that orbital empty, since r²SCAN would spread it out, and moves with the conduction-band bottom from r²SCAN to HSE06. The level (+2/+1) isn't given: a further electron may well be held like the one before it, but this method can't show how deeply. It isn't known whether the defect can turn negative.", "At a charge of +3, it has 6 O at 2.02 to 2.16 Å, where Li had 6 O at 2.04 to 2.27 Å. At a charge of +2 the defect has the localised electron. 52% of its orbital is on one Ta, with 18% in all on two more Ta nearby. The first Ta's 6 bonds to O, of 1.90 to 2.07 Å, lengthen by between 0.01 and 0.08 Å.", "At a charge of +2 the defect can capture a hole from the valence-band top, which frees 4.88 eV. Its luminescence isn't settled, since no structure was found in which the atoms are at rest and the carrier is still tightly trapped in the same way. The hole is taken from its band's edge, though by this method it first traps itself in this crystal, by 0.79 eV, which would lower the zero-phonon line by as much.", "By this method an electron also traps itself in the perfect crystal, by perhaps 0.17 eV, so no more than the rest of its depth binds it to the defect. Whether a charge more negative than +1 is stable isn't known, since that turns on an energy that this method can't give.", "These numbers aren't settled, and are only for information. With the Fermi level at the valence-band top, the formation energy came out at −1.53 eV or less at a charge of +1 and 3.84 eV or less at 0. A bound isn't a run's energy, but that of the next charge with a weakly bound carrier added.", "O₂ is taken as no richer than at 1000 K and 1 bar, and all else is at 0 K. With the Fermi level less than 3.91 eV above the valence-band top its energy is below zero, so it would form until it had pushed the Fermi level back.", "The remaining notes are on the crystal's structure and ground state.", "Learned potentials relaxed some other structures of this formula and put them higher, and DFT didn't calculate them, so one may still be lower."]}, "run_times": {"this_property": ["Our DFT code, r²SCAN single point, 4 runs: from 4 s (10 atoms, 108 k-points) to 32 s (80 atoms, 1 k-point, charged cell) on 4 vCPUs (Intel Xeon), summing to 75 s.", "Our DFT code, HSE06 single point with band energies (10 atoms, 4×4×4 k-mesh, bands at 3 k-points): 14 s on 16 vCPUs (Intel Xeon).", "Our DFT code, r²SCAN single point with band energies, 2 runs (10 atoms, 6×6×6 k-mesh): 6 s (bands at 4 k-points) and 9 s (bands at 18 k-points) on 4 vCPUs.", "Our DFT code, r²SCAN DFPT Γ-point phonons, permittivity and Born charges with their ground state (10 atoms, 108 k-points, further k-points of its own for the field's response): 42 s on 4 vCPUs (Intel Xeon Platinum 8259CL).", "pydefect, finite-size charge corrections, 24 runs: 2 to 5 s each on 4 vCPUs (AMD EPYC), summing to 63 s.", "Its runs, timed or not, include those on the perfect crystal, and any on an element, but not those behind its hull of competing phases."]}}